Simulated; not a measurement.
{"formula": "La2NiGa3", "space_group": "Cm", "property": "Bader charges", "method": {"name": "r²SCAN, with Bader's analysis of the density", "program": "our DFT code", "known_error": "In our tests on over 100 crystals, our DFT code's and VASP's mean charges of an element differed by 0.01 e in the median, and by about 0.3 e at most, in perchlorates, where our DFT code's match a calculation with all the electrons."}, "notes": ["Sites are numbered by element in the order of the structure's list, and are given only where an element's atoms differ by 0.05 e or more.", "A Bader charge is not an oxidation state: in a salt it's usually smaller, and in an alloy it also counts how the atoms share the space.", "Our own script averages the atoms' charges, and gives any maximum of the density on a bond between two like atoms of a non-metal or metalloid to those atoms.", "Electrons between the atoms, as in an electride, count as an atom's unless the density has a maximum there."], "values": {"mean_charges_e": {"La": 1.33, "Ni": -0.75, "Ga": -0.63}, "charges_of_unlike_sites_e": {"Ga1": -0.66, "Ga2": -0.56, "Ga3": -0.69}, "mean_basin_volumes_Å3": {"La": 23.0, "Ni": 18.6, "Ga": 21.4}}, "structure": {"cell": {"a": 10.493, "b": 4.558, "c": 7.404, "beta": 133.39}, "sites": [["La", "2a", 0, 0, 0], ["La", "2a", 0.4973, 0, 0.5937], ["Ni", "2a", 0.1746, 0, 0.553], ["Ga", "2a", 0.2963, 0, 0.9832], ["Ga", "2a", 0.6818, 0, 0.4027], ["Ga", "2a", 0.8194, 0, 0.2023]], "relaxed_in": "r²SCAN", "starting_structure": "a calculated one from the Alexandria database"}, "ground_state": {"method": "r²SCAN", "program": "our DFT code", "energy_above_hull_meV_per_atom": 86, "magnetic_order": "none"}, "run_times": {"this_property": ["Our DFT code, r²SCAN single point with Bader charges (6 atoms, 768 k-points): 58 s on 4 vCPUs (AMD EPYC)."]}}